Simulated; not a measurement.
{"step": "cyclo[CH(SiI2)CHCHCHCH]* → cyclo[CH(SiI)CHCHCHCH]* + I*", "face": "CoSi(100)", "about": "Part of a network of reactions for the thermal atomic layer deposition of CoSi on itself. The slab was cut from the crystal at rev-vdW-DF2's lattice (a = 4.419 Å), and is 7.5 Å thick, with its lowest 50% of atoms held and Co and Si outermost. In rev-vdW-DF2 it had the lowest surface energy, by only 1 to 3%, of 29 endings of 6 low-index faces that aren't polar, each in its smallest cell, at chemical potentials midway between those of the film's equilibria with its two neighbouring solids. In rev-vdW-DF2's tests of this slab with Cl, CO and an adatom, a finer k-mesh than the energies' moved an energy of adsorption by up to 0.008 eV (0.5%), a wider cell (where the site was the same) by 0.005 eV (0.3%), and more held layers by 0.01 eV (0.7%), where the percentages are of those energies' mean size. The clean slab has no moment in rev-vdW-DF2, but r²SCAN+rVV10 has a magnetic state that is 20 meV an atom lower, which isn't used.", "method": "Plane-wave PAW DFT in our DFT code. rev-vdW-DF2 made the structures and vibrations, from starts that learned potentials proposed, and r²SCAN+rVV10, optB88-vdW and RPBE are single points on those structures. optB88-vdW is close kin to rev-vdW-DF2, so their agreement shows little, and RPBE has no dispersion, so it binds large fragments too weakly. A star marks what is adsorbed. Each fragment is alone in its cell on a clean face, where a film that grows is crowded and rough. Energies are electronic, with no zero-point energy unless they say so. The slab is Co48Si48, with its lowest 48 atoms held, in a cell of 1.17 nm² by 25 Å, with a dipole correction. Its k-mesh is 2×2 shifted for structures and 3×3 for energies, which are extrapolated from a Gaussian smearing of 0.2 eV. Each energy had a search for lower electronic states. rev-vdW-DF2's also tested for a magnet, and the other methods have spin only where it found one. Wavenumbers are with the slab held still, so by the reduced mass the stretch of a bond to one of its atoms is too low, by up to about half where that atom is much the lighter. Reactants and products are each at their lowest found, and apart, from runs that aren't among those timed here. Atoms count as bonded within 1.22 times the sum of their covalent radii plus 0.1 Å, and hollows of different stacking aren't told apart.", "search": "The learned potential PET-MAD began 18 scans and 40 guesses with the bonds half made, and refined the lowest, which it also tried at 24 other places. Another learned potential climbed from 32 copies of the lowest tops. DFT tried 3 of the lowest paths, and a lower one may exist. Moves between sites and conformers are taken to be faster than the step. One calculator jumped between all these structures, which is the likely cause of any warning on its trajectory's energy.", "known_errors": ["Against 15 barriers of small molecules on Ru, Rh, Ir and NiAl, derived from measurements (three are those of functionals that match molecular beams, one of them RPBE), the mean absolute error was 0.41 eV (46% of the mean size) in rev-vdW-DF2, 0.50 (55%) in r²SCAN+rVV10, 0.35 (39%) in optB88-vdW and 0.16 (18%) in RPBE. On average rev-vdW-DF2 put the 7 from the gas 0.56 eV (77%) too low, the 5 splittings on the surface 0.29 eV (31%) too low and the 3 recombinations 0.28 eV (22%) too high. In rev-vdW-DF2, 29 differences between them of over 0.2 eV (0.87 on average) were 58% off, and 86% had the right sign. So rev-vdW-DF2 missed our pass mark (0.2 eV and 25%, with differences under 50% off and 85% right in sign). RPBE met it. Trends between faces are barely tested. No measured case had a halogen, a precursor or a large ligand, or was on Mo or a silicide.", "A random 162 steps were searched again on PET-MAD alone, about three times as hard and from another seed. In rev-vdW-DF2 its top was over 0.1 eV lower (about 14% of a typical barrier) in 24, and that much higher in 11. Only 10 of the lower ones were converged saddles that lead to the products, and those were at most 0.5 eV lower.", "As a test of the program alone, VASP made r²SCAN+rVV10 single points on the same structures for 1099 steps of smaller fragments without spin. Its barriers differed from our DFT code's by a mean 0.004 eV (0.6% of their mean size), and by at most 0.03."], "outcome": "The top is a saddle that was converged on DFT's forces, with a negative curvature along its mode. DFT relaxations from its two sides gave the structures before and after it. Those could stop at 0.05 eV/Å, so either may be a shelf and no true minimum. The I–Si distance is already 3.21 Å in the minimum before this saddle, as such a bond is stretched in the reactant too.", "top_above_the_reactants_eV": {"rev-vdW-DF2": 0.4, "r²SCAN+rVV10": 0.46, "optB88-vdW": 0.35, "RPBE": 0.28, "range": "0.18 eV, 48% of their mean size (0.11 eV without RPBE)"}, "reaction_energy_eV": {"rev-vdW-DF2": -0.02, "r²SCAN+rVV10": -0.06, "optB88-vdW": -0.04, "RPBE": -0.17, "range": "0.15 eV, of values near zero (0.04 eV without RPBE)", "signs": "too near zero to tell"}, "rates": {"about": "By transition-state theory, at kT/h over the highest in free energy of the top and the two sides, with no tunnelling, diffusion or count of equivalent paths. Where two fragments meet, a constant is per site, and is to be multiplied by both coverages. The adsorbate's atoms vibrate harmonically on a rigid slab, with imaginary modes and those under 50 cm⁻¹ raised to that, which understates the entropy of what is loosely bound.", "°C": [200, 300, 400], "forward": {"rev-vdW-DF2_zero_point_change_to_the_top_eV": -0.01, "rev-vdW-DF2_prefactor_over_the_top_at_300_°C_per_s": "1.9e+12", "log10_rate_constant_per_s": {"rev-vdW-DF2": [8.1, 8.8, 9.3], "r²SCAN+rVV10": [7.5, 8.3, 8.9], "optB88-vdW": [8.6, 9.3, 9.7], "RPBE": [9.4, 9.9, 10.3], "range": [1.9, 1.6, 1.4], "range_without_RPBE": [1.1, 1.0, 0.8]}}, "backward": {"rev-vdW-DF2_zero_point_change_to_the_top_eV": 0.0, "rev-vdW-DF2_prefactor_over_the_top_at_300_°C_per_s": "1.7e+12", "log10_rate_constant_per_s": {"rev-vdW-DF2": [7.7, 8.5, 9.1], "r²SCAN+rVV10": [6.8, 7.7, 8.4], "optB88-vdW": [8.1, 8.8, 9.3], "RPBE": [7.5, 8.3, 8.9], "range": [1.3, 1.1, 0.9], "range_without_RPBE": [1.3, 1.1, 0.9]}}}, "in_rev-vdW-DF2": {"apart": {"cyclo[CH(SiI2)CHCHCHCH]*": "I to 1 Co and 1 Si; Si to 2 Co and 3 Si; I to 1 Co; C to 1 Si; C to 1 Co (×3)", "I*": "I to 1 Co and 1 Si", "cyclo[CH(SiI)CHCHCHCH]*": "I to 1 Co; Si to 2 Co and 2 Si; C to 1 Si; C to 1 Co (×3)"}, "along_the_path": {"before": {"eV_against_the_top_on_the_structures_mesh": -0.39, "parting_I1–Si2_Å": 3.21, "bonded": "I to 1 Co and 1 Si; Si to 2 Co and 3 Si; I to 1 Co; C to 1 Si; C to 1 Co (×3)"}, "top": {"eV_against_the_top_on_the_structures_mesh": 0.0, "parting_I1–Si2_Å": 4.19, "bonded": "I to 1 Si; Si to 2 Co and 3 Si; I to 1 Co; C to 1 Si; C to 1 Co (×3)"}, "after": {"eV_against_the_top_on_the_structures_mesh": -0.48, "parting_I1–Si2_Å": 5.24, "bonded": "I to 1 Co and 1 Si; Si to 2 Co and 2 Si; I to 1 Co; C to 1 Si; C to 1 Co (×3)"}}, "at_the_top": {"bonds_to_the_slab_Å": {"I1–Si(s)": [2.61], "Si2–Co(s)": [2.25, 2.29], "Si2–Si(s)": [2.68, 2.7, 2.82], "I3–Co(s)": [2.67], "C6–Si(s)": [1.98], "C8–Co(s)": [2.16], "C10–Co(s)": [2.03], "C12–Co(s)": [2.21]}, "own_bonds_Å": {"Si2–I3": 2.69, "Si2–C4": 1.92, "C4–C6": 1.55, "C6–C8": 1.51, "C8–C10": 1.43, "C4–C12": 1.51, "C10–C12": 1.42}, "bader_charge_e": -0.89, "bader_charges_e": {"I1": -0.41, "Si2": 1.05, "I3": -0.33, "C4": -0.59, "C6": -0.52, "C8": -0.13, "C10": -0.1, "C12": -0.11}, "work_function_eV": {"clean": 4.79, "with_it": 4.47}, "d_band_centre_of_the_bonded_atoms_when_clean_eV": -1.12, "largest_move_of_a_slab_atom_Å": 0.33, "wavenumbers_cm-1": "38i 28 44 70 93 107 144 160 180 216 266 305 329 376 484 590 672 734 765 827 862 880 893 918 963 990 1033 1048 1064 1147 1199 1253 1352 1362 2913 2979 3065 3072 3088", "structure_Å": "I1 0.00 0.00 2.65; Si2 3.86 -0.94 1.31; I3 4.82 1.28 2.50; C4 4.24 -2.42 2.46; H5 4.18 -2.16 3.53; C6 3.20 -3.48 2.04; H7 2.29 -3.52 2.66; C8 4.00 -4.76 1.94; H9 3.54 -5.74 2.01; C10 5.37 -4.51 2.22; H11 6.12 -5.25 2.52; C12 5.55 -3.11 2.14; H13 6.51 -2.61 2.29; Si(s) -0.16 0.11 0.06; Co(s) 4.48 -1.61 -0.79; Si(s) 3.45 0.74 -0.77; Si(s) 6.15 -0.01 -0.06; Si(s) 2.79 -3.09 0.14; Co(s) 2.03 -0.85 0.00; Co(s) 5.10 2.12 -0.02; Co(s) 5.19 -4.16 0.23"}}, "doubts": ["Some of these results are doubtful; see the notes after them."], "notes_on_the_results": {"doubts": ["cyclo[CH(SiI2)CHCHCHCH]* is 0.48 eV higher in rev-vdW-DF2 in the lowest pose found with no bond past the usual limit."]}, "run_times": ["a search for a fragment's poses with the learned potential PET-MAD (109 atoms): 692 s on 16 vCPUs (AMD EPYC).", "a search for a step's saddles with the learned potential PET-MAD (109 atoms): 1,711 s on 16 vCPUs (AMD EPYC).", "rev-vdW-DF2 search for a saddle and its ends in our DFT code, with the learned potential PET-MAD choosing the steps, 6 runs (109 atoms): 191 to 1,980 s each on 16 vCPUs (AMD EPYC).", "rev-vdW-DF2 relaxation of a slab in our DFT code (96 atoms): 26 s on 16 vCPUs (AMD EPYC).", "rev-vdW-DF2 single point on a slab in our DFT code, with a search for lower electronic states, 3 runs (96 to 109 atoms): 18 to 737 s each on 16 vCPUs (AMD EPYC, Intel Xeon).", "r²SCAN+rVV10 single point on a slab in our DFT code, with a search for lower electronic states, 2 runs (96 to 109 atoms): 173 to 223 s each on 16 vCPUs (AMD EPYC).", "optB88-vdW single point on a slab in our DFT code, with a search for lower electronic states, 2 runs (96 to 109 atoms): 42 to 77 s each on 16 vCPUs (AMD EPYC).", "RPBE single point on a slab in our DFT code, with a search for lower electronic states, 2 runs (96 to 109 atoms): 36 to 60 s each on 16 vCPUs (AMD EPYC).", "searches for saddles and their ends with a learned potential, and not DFT (109 atoms): 47 s on one shared H100.", "rev-vdW-DF2 force constants of an adsorbate by finite differences in our DFT code, 3 runs (109 atoms): 376 to 619 s each on 16 vCPUs (AMD EPYC)."]}